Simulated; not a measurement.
{"formula": "Ca2Bi4Sb", "space_group": "I4/mmm", "property": "relaxed structure and formation energy", "method": {"name": "r²SCAN+rVV10", "program": "dft"}, "notes": ["The values with spin–orbit coupling rest on a further run, with no atom moved. All the others leave it out.", "The hull is built from a list of measured and predicted phases of these elements, in the same method. Most of those were relaxed by a learned potential and then loosely by DFT, which in a few left the potential's cell as it was.", "Without spin–orbit coupling, which lowers free atoms of Tl, Pb, Bi and Po, the cohesive energy is too high.", "The states at the Fermi level are averaged over about 0.1 eV.", "The formation energy is relative to fcc Ca, rhombohedral Bi and rhombohedral Sb.", "Our list of phases has no other structure of this formula, so none was compared."], "values": {"formation_energy_eV_per_atom": -0.46, "energy_above_hull_meV_per_atom": 129, "cohesive_energy_eV_per_atom": 2.95, "band_gap_eV": 0.0, "states_at_fermi_level_per_eV_per_atom": 0.48, "unenhanced_sommerfeld_coefficient_mJ_per_K2_per_mol_of_atoms": 1.13, "density_g_per_cm3": 7.75, "volume_Å3_per_atom": 31.75, "magnetic_order": "none", "formation_energy_with_spin_orbit_eV_per_atom": -0.454, "band_gap_with_spin_orbit_eV": 0.0, "states_at_fermi_level_with_spin_orbit_per_eV_per_atom": 0.45, "dimensions_of_bonding": 3, "is_polar": false, "nearest_neighbours_Å": {"Bi–Bi": 3.38, "Ca–Sb": 3.38}, "neighbours": {"Ca": "2 Sb at 3.38 Å and 8 Bi at 3.41 Å", "Bi": "4 Bi at 3.38 Å, 4 Ca at 3.41 Å and 2 Sb at 3.41 Å", "Sb": "4 Ca at 3.38 Å and 8 Bi at 3.41 Å [cuboctahedron]"}, "lowest_mixture_of_other_formulas": [{"formula": "Bi", "share_of_atoms": 0.357}, {"formula": "CaBi2", "space_group": "Cmcm", "share_of_atoms": 0.321, "formation_energy_eV_per_atom": -0.641, "structure_is_from": "the Materials Project"}, {"formula": "Ca5Sb4", "space_group": "Cmce", "share_of_atoms": 0.321, "formation_energy_eV_per_atom": -1.19, "structure_is_by_analogy": true}], "energy_above_that_mixture_meV_per_atom": 129}, "structure": {"cell": {"a": 6.769, "c": 9.701}, "sites": [["Ca", "4c", 0, 0.5, 0], ["Bi", "8f", 0.25, 0.25, 0.25], ["Sb", "2a", 0, 0, 0]], "relaxed_in": "r²SCAN+rVV10", "before_relaxation": {"source": "a calculated one from the Alexandria database", "space_group": "Fmmm", "cell": {"a": 9.283, "b": 9.953, "c": 9.966}, "sites": [["Ca", "8e", 0.25, 0.25, 0], ["Bi", "8c", 0, 0.25, 0.25], ["Bi", "8d", 0.25, 0, 0.25], ["Sb", "4a", 0, 0, 0]]}}, "notes_on_the_results": {"notes": ["DFT reaches this structure both by itself and after a learned potential has taken the relaxation's first steps. No distortion of lower symmetry was looked for, except any that an order of spins or orbitals brings, so the crystal may be unstable against one.", "The crystal's relaxation began in space group Fmmm with 7 atoms in the primitive cell, and ended within 0.03 Å of the higher symmetry of space group I4/mmm.", "No lower state came from starting with parallel or opposed spins."], "on_the_method": {"known_error": "On compounds with a large volume per atom in our tests, it missed measured formation enthalpies by 0.06 eV per atom and volumes by 1.7% on average. Its competing phases and elements may have used any of our builds. Put on one zero, their energies agreed within 0.13 meV per atom in nine of ten, but about one magnetic run in fifty ended in another state."}}, "run_times": {"relaxation_and_ground_state": ["The learned potential PET-MAD, first guess at the structure, which DFT may not use (7 atoms): 10 s on 4 vCPUs (Intel Xeon).", "r²SCAN+rVV10 single point, 12 runs (7 atoms): from 11 s (144 k-points, light settings) to 36 s (432 k-points) on 4 vCPUs (Intel Xeon), summing to 4.2 min.", "r²SCAN+rVV10 single point, 6 runs (14 atoms, 72 k-points, spin-polarised, light settings): 5 to 13 s each on 16 vCPUs, summing to 52 s.", "r²SCAN+rVV10 relaxation, 4 runs (7 atoms): from 9 s (6×6×6 k-mesh, 9 steps) to 29 s (432 k-points, 5 steps) on 16 vCPUs, summing to 73 s.", "r²SCAN+rVV10 relaxation, 2 runs (7 atoms, 4×4×4 k-mesh): 17 s (2 steps) and 20 s (5 steps) on 4 vCPUs (Intel Xeon).", "r²SCAN+rVV10 single point with band energies (7 atoms, 6×6×6 k-mesh, bands at 171 k-points): 7 s on 16 vCPUs (AMD EPYC).", "r²SCAN+rVV10 single point with density of states (7 atoms, 75 k-points, 600-point k-mesh for the density of states): 13 s on 16 vCPUs (Intel Xeon).", "r²SCAN+rVV10+SOC single point with density of states (7 atoms, 75 k-points, 600-point k-mesh for the density of states): 13 s on 16 vCPUs (AMD EPYC).", "Together these used 62 vCPU-minutes."]}}